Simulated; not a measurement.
{"formula": "Sr4OCl6", "space_group": "P6_3mc", "property": "Raman spectrum", "method": {"name": "harmonic modes at Γ, from force constants by displacements in r²SCAN+rVV10, and Born charges and Raman tensors by perturbation theory in r²SCAN, with Placzek's formula for a powder's areas at 532 nm and 300 K, off resonance", "program": "The DFT code, with our own scripts for the modes, their symmetries and their areas", "known_error": "In our tests on 40 insulators, half of 110 measured Raman lines were met within 1.4%, and nine in ten within 7%; the line of largest area was the one that is measured strongest in 8 of 10 crystals (whose spectra we took from memory), and no efficiency was set against a measured one."}, "notes": ["Strongest means of largest area. Widths aren't calculated, and a narrow line may stand taller.", "Only a few kinds of bond are examined in naming a mode's motion, so it may also stretch others.", "Stability away from Γ wasn't calculated.", "The remaining notes are on the crystal's structure and ground state.", "The gap of a halide in r²SCAN+rVV10 is typically 25 to 35% too narrow, by our tests."], "caution": "Some of these results are doubtful; see the notes after them.", "values": {"lines_allowed_by_symmetry": 28, "strongest_line_cm-1": 393, "strongest_line_percent_of_area": 14, "strongest_line_efficiency_1e-9_per_cm_per_sr": 10, "total_efficiency_1e-9_per_cm_per_sr": 70, "lines": [{"frequency_cm-1": 58, "symmetry": "E2", "area_percent_of_strongest": 5, "kinetic_energy_and_motion": "Sr 77%, Cl 23%"}, {"frequency_cm-1": 78, "symmetry": "E1", "area_percent_of_strongest": "<1", "kinetic_energy_and_motion": "Sr 80%, Cl 20%"}, {"frequency_cm-1": 81, "symmetry": "E2", "area_percent_of_strongest": 2, "kinetic_energy_and_motion": "Sr 80%, Cl 16%"}, {"frequency_cm-1": 86, "symmetry": "E2", "area_percent_of_strongest": 2, "kinetic_energy_and_motion": "Sr 52%, Cl 48%"}, {"frequency_cm-1": 96, "symmetry": "E1", "area_percent_of_strongest": 84, "kinetic_energy_and_motion": "Cl 90%"}, {"frequency_cm-1": 102, "symmetry": "E2", "area_percent_of_strongest": "<1", "kinetic_energy_and_motion": "Cl 76%, Sr 24%"}, {"frequency_cm-1": 105, "symmetry": "E1", "area_percent_of_strongest": 1, "kinetic_energy_and_motion": "Sr 85%"}, {"frequency_cm-1": 119, "symmetry": "A1", "area_percent_of_strongest": 12, "kinetic_energy_and_motion": "Cl 85%"}, {"frequency_cm-1": 122, "symmetry": "E2", "area_percent_of_strongest": 1, "kinetic_energy_and_motion": "Cl 52%, Sr 46%"}, {"frequency_cm-1": 129, "symmetry": "E1", "area_percent_of_strongest": 8, "kinetic_energy_and_motion": "Sr 87%"}, {"frequency_cm-1": 138, "symmetry": "E2", "area_percent_of_strongest": 53, "kinetic_energy_and_motion": "Cl 97%"}, {"frequency_cm-1": 140, "symmetry": "A1", "area_percent_of_strongest": 30, "kinetic_energy_and_motion": "Sr 56%, Cl 42%"}, {"frequency_cm-1": 148, "symmetry": "E1", "area_percent_of_strongest": 5, "kinetic_energy_and_motion": "Cl 71%, Sr 29%"}, {"frequency_cm-1": 155, "symmetry": "A1", "area_percent_of_strongest": 63, "kinetic_energy_and_motion": "Cl 68%, Sr 32%"}, {"frequency_cm-1": 157, "symmetry": "E2", "area_percent_of_strongest": 1, "kinetic_energy_and_motion": "Cl 69%, Sr 31%"}, {"frequency_cm-1": 159, "symmetry": "A1", "area_percent_of_strongest": 34, "kinetic_energy_and_motion": "Cl 75%, Sr 25%"}, {"frequency_cm-1": 159, "symmetry": "E1", "area_percent_of_strongest": 26, "kinetic_energy_and_motion": "Cl 80%, Sr 18%"}, {"frequency_cm-1": 162, "symmetry": "E1", "area_percent_of_strongest": 5, "kinetic_energy_and_motion": "Cl 83%, Sr 17%"}, {"frequency_cm-1": 168, "symmetry": "E2", "area_percent_of_strongest": 5, "kinetic_energy_and_motion": "Sr 53%, Cl 47%"}, {"frequency_cm-1": 180, "symmetry": "E1", "area_percent_of_strongest": 24, "kinetic_energy_and_motion": "Cl 98%"}, {"frequency_cm-1": 182, "symmetry": "A1", "area_percent_of_strongest": 6, "kinetic_energy_and_motion": "Cl 87%"}, {"frequency_cm-1": 186, "symmetry": "E2", "area_percent_of_strongest": 2, "kinetic_energy_and_motion": "Cl 87%"}, {"frequency_cm-1": 204, "symmetry": "A1", "area_percent_of_strongest": 41, "kinetic_energy_and_motion": "Sr 95%"}, {"frequency_cm-1": 213, "symmetry": "E2", "area_percent_of_strongest": 81, "kinetic_energy_and_motion": "Cl 83%, Sr 17%"}, {"frequency_cm-1": 219, "symmetry": "E1", "area_percent_of_strongest": 18, "kinetic_energy_and_motion": "Cl 93%"}, {"frequency_cm-1": 381, "symmetry": "A1", "area_percent_of_strongest": 56, "kinetic_energy_and_motion": "O 93%; stretches Sr–O"}, {"frequency_cm-1": 390, "symmetry": "E1", "area_percent_of_strongest": 31, "kinetic_energy_and_motion": "O 92%; stretches Sr–O"}, {"frequency_cm-1": 393, "symmetry": "E2", "area_percent_of_strongest": 100, "kinetic_energy_and_motion": "O 93%; stretches Sr–O"}], "optical_modes_by_where_symmetry_allows_them": {"Raman": "11E2", "Raman and infrared": "7A1 + 10E1", "neither Raman nor infrared": "3A2 + 8B1 + 3B2"}, "mean_electronic_permittivity": 2.95}, "structure": {"cell": {"a": 9.436, "c": 7.162}, "sites": [["Sr", "2b", "1/3", "2/3", 0], ["Sr", "6c", 0.1964, 0.8036, 0.4313], ["O", "2b", "1/3", "2/3", 0.3271], ["Cl", "6c", 0.1401, 0.8599, 0.0387], ["Cl", "6c", 0.4672, 0.5328, 0.7196]], "relaxed_in": "r²SCAN+rVV10", "starting_structure": "a measured one from the Crystallography Open Database"}, "ground_state": {"method": "r²SCAN+rVV10", "program": "dft", "energy_above_hull_meV_per_atom": 0, "magnetic_order": "none"}, "notes_on_the_results": {"notes": ["The line at 96 cm⁻¹ is 84% as strong as the strongest, so a small error could make them change places.", "For the three strongest lines, the sites with at least 15% of the kinetic energy are: O (93%) in the E2 line at 393 cm⁻¹; Cl1 (80%) in the E1 line at 96 cm⁻¹; Cl1 (73%) in the E2 line at 213 cm⁻¹. An element's sites are numbered in the structure's order.", "Polar modes are given at their transverse frequencies, with only the Raman area that is scattered within about 15 cm⁻¹ of those. Their longitudinal and oblique waves scatter at other frequencies, up to 425 cm⁻¹, and are left out of the lines, the total and the shares."]}, "run_times": {"this_property": ["r²SCAN+rVV10 finite-difference Γ-point phonons with their ground state (22 atoms, 36 k-points): 2.8 min on 16 vCPUs (AMD EPYC).", "r²SCAN DFPT permittivity and Born charges with their ground state (22 atoms, 36 k-points, further k-points of its own for the field's response): 23 s on 16 vCPUs (AMD EPYC).", "r²SCAN DFPT Raman tensors and χ⁽²⁾ with their ground state (22 atoms, 12 k-points, further k-points of its own for the field's response): 2.3 min on 16 vCPUs (Intel Xeon).", "Together these used 87 vCPU-minutes."]}}